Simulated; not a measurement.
{"series": "Fe adatoms at steps of Zr", "what_changes": "the step", "about": "These values are gathered from the members' own records, and the series may have further members that aren't given here. A pair of members is compared in the methods that have both. The methods disagree on it if two put it in opposite orders, each by more than any stated margin, and it's otherwise too close to tell if one is within that margin. Signs are counted likewise. A percentage is null where the mean size is within the margin. Agreement between methods doesn't show that they're right.", "quantities": [{"quantity": "barrier for hopping along the step's foot, in eV", "methods_and_checks": ["Plane-wave PAW in the DFT code. Sites and paths were searched on a learned potential that was corrected to each member's first method, and were converged in every semilocal one, while any hybrid's values are single points. The steps lie only four to six rows apart, and wider terraces weren't tried. That, the slab's thinness and its k-mesh can each move a small value by a large part of itself. A barrier for hopping is the highest saddle on the lowest route that was found from the adatom's lowest site to a copy of it, less that site's energy. Against 5 measured barriers along steps, r²SCAN+rVV10's median error is 35% (0.27 eV), and against 10 measured Ehrlich–Schwoebel barriers it is 0.15 eV (120% of their mean size), with 0.68 eV the worst. PBEsol's are 39% and 136%, and RPBE's 30% and 98%. Always guessing the median measured value would err by 18% and 0.05 eV (44%), so both miss our marks. It was noticed afterwards that one measured descent probably counts from a trap at the step's brink. Counted so, r²SCAN+rVV10's median error falls to 0.10 eV (85%), which still misses. Real steps have kinks, at which descent can be easier."], "members": [{"member": "a B step (with a triangular microfacet) of Zr(0001)", "note": "Its own record lists a doubt, and the adatom is only metastable on the surface.", "r²SCAN+rVV10": 0.156, "RPBE": 0.062}, {"member": "an A step (with a square microfacet) of Zr(0001)", "note": "Its own record lists a doubt, and the adatom is only metastable on the surface.", "r²SCAN+rVV10": 0.795, "RPBE": 0.658}], "agreement": {"margin": 0.02, "all methods": {"on_each_member's_sign": {"agree": 2, "disagree": 0}, "on_each_pair's_order": {"agree": 1, "disagree": 0}}}}, {"quantity": "Ehrlich–Schwoebel barrier, by a hop, in eV"}, {"quantity": "Ehrlich–Schwoebel barrier, by exchange, in eV"}, {"quantity": "energy at the step's foot, from the terrace, in eV", "methods_and_checks": ["Plane-wave PAW in the DFT code. Sites and paths were searched on a learned potential that was corrected to each member's first method, and were converged in every semilocal one, while any hybrid's values are single points. The steps lie only four to six rows apart, and wider terraces weren't tried. That, the slab's thinness and its k-mesh can each move a small value by a large part of itself. It is negative where the step's foot binds the adatom more strongly than the terrace does. It wasn't checked against measurements."], "members": [{"member": "a B step (with a triangular microfacet) of Zr(0001)", "note": "Its own record lists a doubt, and the adatom is only metastable on the surface.", "r²SCAN+rVV10": -0.655, "RPBE": -0.615}, {"member": "an A step (with a square microfacet) of Zr(0001)", "note": "Its own record lists a doubt, and the adatom is only metastable on the surface.", "r²SCAN+rVV10": -0.881, "RPBE": -0.858}]}, {"quantity": "adsorption energy at the step's foot, in eV", "methods_and_checks": ["Plane-wave PAW in the DFT code. Sites and paths were searched on a learned potential that was corrected to each member's first method, and were converged in every semilocal one, while any hybrid's values are single points. The steps lie only four to six rows apart, and wider terraces weren't tried. That, the slab's thinness and its k-mesh can each move a small value by a large part of itself. An adsorption energy is from the clean slab and the free atom, and is negative where the atom binds. Against 26 measured adsorption energies of metal atoms, nearly all on metals, r²SCAN+rVV10's median error is 26% (0.53 eV; always guessing the measured median gives 15%), and it binds too strongly in 21. That misses our mark of 10%."], "members": [{"member": "a B step (with a triangular microfacet) of Zr(0001)", "note": "Its own record lists a doubt, and the adatom is only metastable on the surface.", "r²SCAN+rVV10": -4.397, "RPBE": -4.138}, {"member": "an A step (with a square microfacet) of Zr(0001)", "note": "Its own record lists a doubt, and the adatom is only metastable on the surface.", "r²SCAN+rVV10": -4.604, "RPBE": -4.414}], "agreement": {"margin": 0.02, "all methods": {"on_each_member's_sign": {"agree": 2, "disagree": 0}, "on_each_pair's_order": {"agree": 1, "disagree": 0}}}}]}